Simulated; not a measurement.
{"formula": "Sr2B5O9(OH)·H2O", "space_group": "P1", "property": "Bader charges", "method": {"name": "r²SCAN, with Bader's analysis of the density", "program": "our DFT code", "known_error": "In our tests on over 100 crystals, our DFT code's and VASP's mean charges of an element differed by 0.01 e in the median, and by about 0.3 e at most, in perchlorates, where our DFT code's match a calculation with all the electrons."}, "notes": ["Sites are numbered by element in the order of the structure's list, and are given only where an element's atoms differ by 0.05 e or more.", "A Bader charge is not an oxidation state: in a salt it's usually smaller, and in an alloy it also counts how the atoms share the space.", "Our own script averages the atoms' charges, and gives any maximum of the density on a bond between two like atoms of a non-metal or metalloid to those atoms.", "The remaining notes are on the crystal's structure and ground state.", "The gap in r²SCAN is typically 20 to 30% too narrow, by our tests."], "values": {"mean_charges_e": {"Sr": 1.69, "H": 0.6, "B": 2.43, "O": -1.57}, "charges_of_unlike_sites_e": {"H1": 0.55, "H2": 0.6, "H3": 0.59, "H4": 0.56, "H5": 0.65, "H6": 0.64, "O1": -1.31, "O2": -1.64, "O3": -1.64, "O4": -1.64, "O5": -1.63, "O6": -1.63, "O7": -1.63, "O8": -1.64, "O9": -1.64, "O10": -1.63, "O11": -1.63, "O12": -1.63, "O13": -1.63, "O14": -1.63, "O15": -1.63, "O16": -1.64, "O17": -1.63, "O18": -1.64, "O19": -1.63, "O20": -1.31, "O21": -1.31, "O22": -1.3}, "mean_basin_volumes_Å3": {"Sr": 16.7, "H": 2.5, "B": 1.3, "O": 14.7}}, "structure": {"cell": {"a": 6.495, "b": 6.512, "c": 11.329, "alpha": 88.33, "beta": 86.12, "gamma": 61.37}, "sites": [["Sr", "1a", 0, 0, 0], ["Sr", "1a", 0.0033, 0.813, 0.4759], ["Sr", "1a", 0.4132, 0.9532, 0.6879], ["Sr", "1a", 0.4126, 0.4544, 0.1946], ["H", "1a", 0.925, 0.6468, 0.7259], ["H", "1a", 0.9633, 0.2597, 0.2273], ["H", "1a", 0.8685, 0.2076, 0.7617], ["H", "1a", 0.8976, 0.7481, 0.2353], ["H", "1a", 0.9232, 0.9395, 0.7349], ["H", "1a", 0.9198, 1.0316, 0.233], ["B", "1a", 0.3119, 0.3432, 0.9563], ["B", "1a", 0.353, 0.1617, 0.4163], ["B", "1a", 0.4028, 0.4138, 0.7477], ["B", "1a", 0.4158, 0.9181, 0.2393], ["B", "1a", 0.4949, 0.6029, 0.9089], ["B", "1a", 0.493, 0.4109, 0.5218], ["B", "1a", 0.5301, 0.9153, 0.0144], ["B", "1a", 0.5754, 0.7247, 0.4329], ["B", "1a", 0.8715, 0.5236, 0.9949], ["B", "1a", 0.9055, 0.3313, 0.4746], ["O", "1a", 0.0163, 0.7919, 0.2487], ["O", "1a", 0.0963, 0.3571, 0.0148], ["O", "1a", 0.1381, 0.1691, 0.4789], ["O", "1a", 0.3097, 0.3139, 0.8276], ["O", "1a", 0.3185, 0.5623, 0.9772], ["O", "1a", 0.3363, 0.1367, 0.2852], ["O", "1a", 0.3727, 0.372, 0.4266], ["O", "1a", 0.3987, 0.3584, 0.6333], ["O", "1a", 0.4004, 0.881, 0.1228], ["O", "1a", 0.4413, 0.8475, 0.9156], ["O", "1a", 0.441, 0.6571, 0.5192], ["O", "1a", 0.497, 0.5499, 0.7811], ["O", "1a", 0.5033, 0.7252, 0.3109], ["O", "1a", 0.5109, 0.1457, 0.0079], ["O", "1a", 0.5511, 0.9525, 0.4603], ["O", "1a", 0.7306, 0.4449, 0.9512], ["O", "1a", 0.7499, 0.2541, 0.5118], ["O", "1a", 0.7867, 0.7529, 0.0234], ["O", "1a", 0.8305, 0.5535, 0.4344], ["O", "1a", 0.8507, 0.2111, 0.2076], ["O", "1a", 0.8512, 0.7934, 0.6846], ["O", "1a", 0.9887, 0.0471, 0.7706]], "relaxed_in": "r²SCAN", "starting_structure": "a measured one from the Crystallography Open Database"}, "ground_state": {"method": "r²SCAN", "program": "our DFT code", "energy_above_hull_meV_per_atom": 0, "magnetic_order": "none"}, "run_times": {"this_property": ["Our DFT code, r²SCAN single point with Bader charges (42 atoms, 108 k-points): 54 s on 16 vCPUs (AMD EPYC)."]}}